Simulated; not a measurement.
{"formula": "In3(PO4)2", "space_group": "I-43d", "property": "dielectric response", "method": {"name": "r²SCAN perturbation theory, at 0 K", "program": "dft", "known_error": "In our tests against measurements, in r²SCAN, electronic permittivities of main-group and closed-shell compounds were typically 4% too high (65 crystals), and static ones from 20 to 40 were 16% off (20, mostly measured at room temperature)."}, "notes": ["The indices and the reflectance, at normal incidence, hold well below the gap and above the vibrations, and the polarisability is by Clausius and Mossotti's relation.", "Tensors have x along a and y in the plane of a and b, and a Born tensor is that of the atom at its site's listed position, with a row for each direction of the field. An element's sites are numbered in the structure's order.", "The listed frequencies are harmonic, at Γ and transverse, with each degenerate set given once. Stability away from Γ wasn't calculated.", "The static permittivity is for a cell that keeps its shape, so it leaves out any part from a piezoelectric strain.", "The remaining notes are on the crystal's structure and ground state.", "The gap in r²SCAN is typically 20 to 30% too narrow, by our tests."], "caution": "Some of these results are doubtful; see the notes after them.", "structure": {"cell": {"a": 11.165}, "sites": [["In", "24d", 0.2558, 0, 0.25], ["P", "16c", 0.0452, 0.0452, 0.0452], ["O", "16c", 0.214, 0.214, 0.214], ["O", "48e", 0.0376, 0.3812, 0.1263]], "relaxed_in": "r²SCAN", "starting_structure": "a measured one from the Crystallography Open Database"}, "values": {"static_permittivity": 23.6, "electronic_permittivity": 3.73, "ionic_permittivity": 19.9, "refractive_index": 1.93, "principal_refractive_indices": [1.931, 1.931, 1.931], "birefringence": 0.0, "reflectance_below_the_gap": 0.101, "electronic_polarisability_Å3_per_formula_unit": 19.8, "static_permittivity_tensor": [[23.6, 0, 0], [0, 23.6, 0], [0, 0, 23.6]], "electronic_permittivity_tensor": [[3.73, 0, 0], [0, 3.73, 0], [0, 0, 3.73]], "born_charges_e": [{"site": "In", "mean": 2.94, "tensor": [[2.91, 0, 0], [0, 3.28, -0.23], [0, 0.2, 2.63]]}, {"site": "P", "mean": 3.72, "tensor": [[3.72, -0.12, -0.09], [-0.09, 3.72, -0.12], [-0.12, -0.09, 3.72]]}, {"site": "O1", "mean": -2.29, "tensor": [[-2.29, -0.15, -0.33], [-0.33, -2.29, -0.15], [-0.15, -0.33, -2.29]]}, {"site": "O2", "mean": -1.95, "tensor": [[-1.83, 0.45, -0.2], [0.4, -1.81, 0.92], [-0.23, 0.93, -2.2]]}], "infrared_active_frequencies_cm-1": [38, 60, 82, 101, 126, 131, 140, 284, 293, 300, 399, 421, 558, 573, 579, 897, 1000, 1037, 1055], "permittivity_that_each_adds": [11.1, 1.07, 0.4, 0.14, 0.09, 4.75, 0.0, 0.3, 0.1, 0.94, 0.04, 0.0, 0.21, 0.11, 0.03, 0.13, 0.16, 0.3, 0.06], "other_optical_frequencies_cm-1": [16, 72, 84, 97, 104, 110, 131, 132, 137, 137, 142, 161, 172, 186, 201, 211, 291, 296, 308, 316, 319, 323, 344, 406, 425, 428, 444, 559, 563, 563, 574, 584, 592, 603, 899, 921, 928, 994, 998, 1021, 1047, 1063, 1089, 1097], "highest_polar_longitudinal_frequency_cm-1": 1112}, "ground_state": {"method": "r²SCAN", "program": "dft", "energy_above_hull_meV_per_atom": 0, "magnetic_order": "none"}, "notes_on_the_results": {"notes": ["Of the 19.9 that the ions add to the mean permittivity, 11.1 comes from the vibration at 38 cm⁻¹ (kinetic energy 94% In) and 4.75 from that at 131 cm⁻¹ (56% O, 31% In and 13% P). The polar vibrations' mean frequency, weighted by what each adds and taken over inverse squares, is 49 cm⁻¹.", "The lowest optical vibration's kinetic energy is 91% In, and the highest one's 61% O and 39% P.", "The lowest frequency is too near zero to tell whether the crystal would distort, since for such a vibration a real one under 20 cm⁻¹ can't be told from an imaginary one."]}, "run_times": {"this_property": ["r²SCAN DFPT Γ-point phonons, permittivity and Born charges with their ground state (52 atoms, 3×3×3 k-mesh, further k-points of its own for the field's response): 2.8 min on 16 vCPUs (AMD EPYC)."]}}